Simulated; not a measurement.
{"formula": "RhIr2Si2", "space_group": "P-3m1", "property": "Mössbauer parameters", "of": {"nucleus": "193Ir"}, "method": {"name": "r²SCAN", "program": "dft", "known_error": "These runs use's own PAW data, which differ from the ground state's."}, "notes": ["Spin–orbit coupling is left out, which can move the gradients at and beside Ir. In our tests it moved some heavy elements' by next to nothing, and Bi's in Bi₂Se₃ by over half."], "values": {"sites": {"Ir": {"isomer_shift_mm_per_s": -0.32, "quadrupole_splitting_mm_per_s": 0.43, "Vzz_1e21_V_per_m2": 2.8, "asymmetry": 0, "Vzz_axis": "along c (towards a neighbouring Si)"}}}, "structure": {"cell": {"a": 3.987, "c": 5.077}, "sites": [["Rh", "1a", 0, 0, 0], ["Ir", "2d", "1/3", "2/3", 0.3234], ["Si", "2d", "1/3", "2/3", 0.8002]], "relaxed_in": "r²SCAN", "starting_structure": "a calculated one from the Alexandria database"}, "ground_state": {"method": "r²SCAN", "program": "dft", "energy_above_hull_meV_per_atom": 0, "magnetic_order": "none"}, "notes_on_the_results": {"notes": ["The parameters are for atoms at rest. Velocities are for the γ ray of 73 keV. The splitting has the sign of eQVzz, for the ground level's tabulated quadrupole moment Q of +751 mb (Stone, IAEA, INDC(NDS)-0833, 2021).", "By Löwdin's projections in the DFT code, Ir's d orbitals hold 8.11 electrons, and dxy + dx²−y² − (dxz + dyz)/2 − dz² is +0.08, with z along the axis of Vzz. These counts move charge from anions to cations, so they compare only between sites with like neighbours, and to about 0.03 electron. A positive imbalance makes Vzz more positive, but uneven p orbitals, which aren't counted, often outweigh it.", "The isomer shift is against Ir metal, from the density at the nucleus by a straight line that is fitted to the measured shifts of 7 sites. So few sites make the known error itself unsure, and five of them are complex ions, which we calculated in salts of our own choice."]}, "run_times": {"this_property": ["r²SCAN single point with electric field gradients (5 atoms, 6,174 k-points): 42 s on 4 vCPUs (Intel Xeon).", "r²SCAN single point with electric field gradients on a coarser k-mesh as a check (5 atoms, 3,159 k-points): 27 s on 4 vCPUs (Intel Xeon).", "r²SCAN single point (5 atoms, 1,470 k-points): 12 s on 4 vCPUs (AMD EPYC).", "Together these used 5.4 vCPU-minutes."]}}